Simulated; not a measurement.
{"formula": "C8H4O4Sn", "space_group": "C2", "property": "orbital make-up of the electronic states", "method": {"name": "r²SCAN+rVV10, with Löwdin's projections of the states", "program": "our DFT code", "known_error": "In our tests on 61 crystals, our DFT code and VASP agreed within 0.05 eV on a centre and 1 point on a share nine times in ten, but another choice of orbitals often changes a share by 10 to 60% of itself, and typically moves a centre by 0.1 eV, or by 0.3 for an early metal's d and 0.7 for a metal's p."}, "notes": ["Our DFT code projects the states on free atoms' orbitals, made orthogonal by Löwdin's method, and our own script averages over energy, so counts and shares are approximate.", "A shell's centre is the mean energy of the middle 80% of its filled states, over all its element's atoms, and its marks are the means around their 10% and 90% points. Its count includes its share of the bonds, so a formally empty shell has one too.", "Energies are from the valence-band top, and states are counted down to −12 eV, or −17 for Sn 5s. A shell may have gaps between its marks, so its centre is a mean and needn't be a level. Weight in a distant band can pull a mark far out, and the centre too.", "The shares of the highest filled and the lowest empty state are means over any states that are degenerate with them. Those within 0.3 eV can differ, since a flatter band nearby can outweigh that state.", "The rest of the states lies in shells that aren't named, such as most elements' outer s, or in no orbital, as between the atoms.", "These states are calculated without spin–orbit coupling, which would split Sn 5p.", "The remaining notes are on the crystal's structure and ground state.", "The gap in r²SCAN+rVV10 is typically 20 to 30% too narrow, by our tests."], "caution": "Some of these results are doubtful; see the notes after them.", "structure": {"cell": {"a": 14.114, "b": 4.783, "c": 12.671, "beta": 118.56}, "sites": [["Sn", "4c", 0.1362, -0.0147, 0.045], ["H", "4c", 0.0849, 0.0389, 0.6417], ["H", "4c", 0.0999, 0.2273, 0.473], ["H", "4c", 0.2079, 0.6442, 0.296], ["H", "4c", 0.247, 0.0349, 0.4395], ["C", "4c", 0.0199, 0.3993, 0.1557], ["C", "4c", 0.02, 0.9506, 0.6536], ["C", "4c", 0.0401, 0.6277, 0.244], ["C", "4c", 0.0428, 0.739, 0.7377], ["C", "4c", 0.0839, 0.057, 0.4101], ["C", "4c", 0.1445, 0.7332, 0.3102], ["C", "4c", 0.1572, 0.6424, 0.8043], ["C", "4c", 0.1663, 0.9492, 0.3916], ["O", "4c", 0.0736, 0.2927, 0.8946], ["O", "4c", 0.0969, 0.3326, 0.1366], ["O", "4c", 0.1935, 0.4832, 0.7549], ["O", "4c", 0.2189, 0.742, 0.9101]], "relaxed_in": "r²SCAN+rVV10", "starting_structure": "a measured one from the Crystallography Open Database"}, "values": {"filled_shells": {"Sn 5s": {"electrons_per_atom": 1.7, "centre_eV": -3.76, "lower_mark_eV": -9.0, "upper_mark_eV": -0.1}, "Sn 5p": {"electrons_per_atom": 1.1, "centre_eV": -3.59, "lower_mark_eV": -8.4, "upper_mark_eV": -0.5}, "H 1s": {"electrons_per_atom": 0.7, "centre_eV": -6.07, "lower_mark_eV": -10.3, "upper_mark_eV": -3.5}, "C 2p": {"electrons_per_atom": 2.6, "centre_eV": -5.39, "lower_mark_eV": -10.2, "upper_mark_eV": -1.5}, "O 2p": {"electrons_per_atom": 4.7, "centre_eV": -4.2, "lower_mark_eV": -8.1, "upper_mark_eV": -1.6}}, "shares_within_0.3_eV_of_the_valence_band_top_percent": {"O 2p": 42, "Sn 5s": 38, "Sn 5p": 11, "C 2p": 6, "the rest": 3}, "shares_within_0.3_eV_of_the_conduction_band_bottom_percent": {"C 2p": 75, "O 2p": 17, "Sn 5p": 4, "the rest": 4}, "shares_of_the_highest_filled_state_percent": {"O 2p": 44, "Sn 5s": 38, "Sn 5p": 10, "C 2p": 5, "the rest": 2}, "shares_of_the_lowest_empty_state_percent": {"C 2p": 76, "O 2p": 16, "Sn 5p": 4, "the rest": 4}}, "ground_state": {"method": "r²SCAN+rVV10", "program": "our DFT code", "energy_above_hull_meV_per_atom": 233, "magnetic_order": "none"}, "notes_on_the_results": {"notes": ["What a shell has below the lowest energy that is counted, as in the 2s bands of N, O and F, is left out, so its count can be short. That limit may run through a band here, so the marks and centres of H 1s and C 2p may depend on it."]}, "run_times": {"this_property": ["Our DFT code, r²SCAN+rVV10 single point with density of states (34 atoms, 6×6×6 k-mesh, 13×13×13 k-mesh for the density of states): 5.3 min on 16 vCPUs (AMD EPYC)."]}}